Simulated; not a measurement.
{"material": "amorphous SiO₂/largely crystalline HfO₂ with an oxide layer of Nb, at 10.9×10¹⁴ cations/cm²", "family": "thinner and thicker dipole layers between amorphous silica and largely crystalline hafnia", "design": {"dopant": "Nb", "codopant": null, "share": 50, "cations": 12}, "added_cations_1e14_per_cm2": {"Nb": 10.88}, "method": "Learned potentials made this structure. NEP89 quenched the two films, and PET-MAD relaxed them, and then, with every mass set to 25 u, melted the middle of the stack at 5000 K, held it at 3200 K for 4.5 ps, cooled it to 1400 K in 9 ps and then to 100 K, and relaxed it. r²SCAN at 500 eV (PAW, Γ point, dipole correction) then relaxed it for up to 12 steps, towards 0.12 eV/Å. Atoms tagged 0 stayed where the potentials put them, and those tagged 2 moved as one body. The undoped stacks' and crystalline oxides' values were calculated beforehand in the DFT code, with the same PAW files. A threshold shift is the vacuum step of a blank, which is the same stack with a layer of HfO₂, less this stack's. The blank's layer has as many cations as this one. What HSE06 adds to the blank is taken from a blank with eight. No cell was tested for whether bonds still join the silica to the hafnia.", "check_against_measurements": "At this dose the method failed its check. With La, Al and Y, mean shifts from the blank were 0.37 V off, where predicting no shift gives 0.29, though the three came out in the measured order. From the stack with no layer, which wasn't the check's zero, they were 0.20 V off. The measured values were interpolated or scaled from other doses, and the other elements and quantities are unchecked at this one. No measured shift was compared for Nb.", "limits": "There is no silicon channel, gate metal or fixed charge, and the layer was put at the interface by hand. The potentials have no explicit long-range electrostatics. PET-MAD's energies favour large dipoles more than r²SCAN's do, so it probably exaggerates differences between layers. The slab's free faces can set its gap. The melt's height is fixed by an assumed volume for each oxide, which the added thickness mostly repeats.", "note": "This is one small glass. Its step scatters from glass to glass by 0.6 to 1.2 V, depending on the layer, so only the mean of many is a prediction. A state's shares are as the DFT code divides it among the atoms, and another division would give other shares.", "zero_of_the_shifts": "The blank only adds HfO₂ to HfO₂, which should shift nothing, yet its vacuum step lies 0.41 ± 0.05 V from that of the stack with no layer, for an unknown cause. So the zero of these shifts is unsure by about that much, and those from the blank were mostly more negative than the measured ones.", "threshold_shift_of_all_cells_V": {"mean": -0.447, "standard_error": 0.063, "cells": 127, "mean_from_the_stack_with_no_layer": -0.03}, "r2SCAN": {"vacuum_step_hafnia_less_silica_eV": -1.38, "slab_gap_eV": 3.354, "highest_filled_state_shares": {"O": 0.95, "Si": 0.0, "Hf": 0.05, "Nb": 0.0}, "lowest_empty_state_shares": {"O": 0.31, "Si": 0.0, "Hf": 0.01, "Nb": 0.68}, "threshold_shift_V": 0.041, "largest_force_left_eV_per_angstrom": 0.059, "dopants": {"Nb": {"effective_coordination_number": 4.51, "oxygen_bond_angstrom": 1.915, "share_of_its_oxygens_on_Si": 0.29, "share_of_its_oxygens_on_Hf": 0.29}}, "Si_O_Si_bridges": 42, "oxygens_on_one_Si": 12, "O_O_bonds": 0}, "structure_from_the_learned_potentials": {"cell_angstrom": [10.5, 10.5, 31.0], "elements": "O O O O O O O O O O Si O O Si O Si O Si Si Si O O Si O Si Si O O O O O O O O O Si Si Si Si O O O O Si Si Si Si O O O O O O Si O Si Si Si O Si Si O O O Si O O O O O O O Hf O O Hf O O O Hf Hf O Hf O Hf Hf Hf Hf O Hf O O Hf O O O Hf Hf Hf O O O O O O O O O O O O Hf Hf O Hf Hf O O O Hf O O Hf O O O O O Hf O O O O O O Hf O O Hf O O O O Hf O Nb O O O O Nb Nb O O O O O O O Nb O Nb O Nb O O O O O O Nb O Nb O O O O O Nb Nb O O Nb O O Nb", "tags": "000000101001100110010111001110000001011111110011010100101011101010111111111211222211112211212122112222211112221211221211111121212122122122112222111111111111111111111111111111111111111111", "positions_angstrom": [[5.554, 1.892, 5.988], [6.562, 4.452, 5.48], [10.26, 9.547, 7.425], [0.335, 1.472, 8.544], [4.855, 10.169, 7.353], [3.696, 0.195, 5.012], [0.851, 8.1, 18.136], [0.95, 10.071, 5.099], [5.819, 9.541, 9.73], [6.982, 8.707, 7.454], [5.445, 3.518, 6.282], [6.825, 0.216, 12.002], [8.568, 4.703, 11.626], [2.313, 3.588, 5.916], [0.058, 5.784, 7.691], [3.375, 7.372, 9.377], [1.711, 5.322, 17.93], [0.138, 5.9, 6.077], [1.889, 1.726, 8.148], [9.023, 9.968, 14.615], [4.656, 7.613, 8.258], [1.835, 7.13, 8.854], [1.897, 9.606, 10.898], [8.046, 3.475, 8.998], [2.177, 0.62, 5.472], [10.296, 10.442, 8.754], [8.088, 7.27, 11.704], [4.61, 1.044, 11.182], [9.604, 3.435, 13.529], [8.821, 9.131, 5.395], [3.919, 3.954, 5.824], [5.776, 3.847, 7.872], [0.394, 7.495, 5.727], [2.238, 0.575, 7.08], [6.264, 9.827, 5.212], [5.983, 0.387, 10.629], [7.304, 8.705, 5.84], [3.22, 1.751, 10.854], [0.605, 6.067, 9.157], [10.498, 10.414, 14.066], [6.615, 1.572, 9.746], [6.95, 5.716, 9.942], [3.156, 8.785, 10.223], [2.643, 4.904, 10.97], [7.601, 5.665, 5.922], [6.919, 4.729, 8.676], [8.534, 3.247, 12.3], [8.005, 0.701, 14.537], [7.612, 5.646, 7.545], [3.68, 5.985, 10.231], [9.173, 5.46, 5.476], [2.153, 0.646, 11.448], [2.057, 3.175, 7.463], [10.387, 9.056, 5.883], [0.638, 9.663, 9.88], [5.102, 0.3, 5.868], [8.367, 6.021, 10.749], [5.566, 8.991, 8.218], [1.311, 4.875, 10.024], [5.155, 8.354, 14.176], [8.181, 1.972, 9.677], [7.103, 7.134, 5.385], [8.48, 8.757, 13.736], [1.957, 2.213, 5.05], [7.873, 7.346, 13.297], [1.336, 4.87, 5.566], [8.791, 0.511, 9.14], [9.722, 6.433, 9.941], [3.111, 3.343, 11.207], [1.485, 8.798, 12.24], [3.005, 1.63, 9.268], [8.917, 2.194, 11.126], [4.917, 3.095, 20.705], [3.023, 6.856, 16.317], [8.372, 6.98, 22.293], [1.307, 7.266, 24.456], [4.436, 2.418, 18.682], [8.348, 1.702, 22.301], [8.307, 5.9, 25.932], [10.058, 4.601, 25.56], [4.81, 2.017, 24.459], [4.81, 5.898, 25.928], [10.092, 5.609, 21.914], [5.506, 10.194, 19.682], [1.277, 3.02, 20.752], [8.461, 8.001, 20.359], [6.556, 9.85, 25.558], [6.56, 4.604, 25.559], [1.255, 1.686, 22.32], [6.485, 0.431, 21.831], [6.556, 8.377, 24.166], [9.735, 6.013, 16.844], [1.306, 2.015, 24.46], [1.414, 4.473, 22.181], [1.306, 8.706, 25.981], [8.305, 0.648, 25.935], [4.689, 8.257, 20.562], [9.94, 0.344, 21.73], [10.055, 9.852, 25.559], [3.058, 3.127, 24.174], [10.058, 3.127, 24.172], [8.304, 8.707, 25.978], [4.811, 3.457, 25.985], [1.237, 9.667, 21.962], [1.365, 7.022, 22.318], [4.733, 7.022, 22.306], [4.799, 4.537, 22.123], [4.804, 0.648, 25.931], [10.058, 8.377, 24.169], [3.057, 8.378, 24.169], [3.016, 1.558, 20.438], [8.307, 7.265, 24.453], [3.064, 5.652, 21.874], [10.141, 4.181, 20.494], [4.806, 7.266, 24.454], [3.058, 4.601, 25.561], [10.031, 1.735, 20.279], [1.308, 5.896, 25.929], [4.75, 9.707, 22.046], [6.575, 5.732, 21.836], [5.795, 1.336, 15.75], [6.488, 7.389, 20.56], [1.31, 8.236, 20.484], [8.684, 0.87, 18.01], [8.308, 3.458, 25.985], [8.108, 9.723, 21.566], [10.055, 5.848, 23.973], [8.314, 6.059, 19.395], [8.308, 2.015, 24.46], [6.495, 4.336, 20.286], [1.307, 3.455, 25.988], [3.05, 0.599, 23.974], [0.615, 0.541, 17.588], [3.057, 5.85, 23.974], [10.053, 0.599, 23.975], [2.956, 0.266, 21.96], [4.807, 8.706, 25.982], [6.554, 0.6, 23.974], [8.287, 3.144, 20.614], [2.972, 9.604, 20.008], [1.304, 0.647, 25.933], [6.559, 5.85, 23.971], [6.56, 3.128, 24.171], [3.056, 9.853, 25.559], [4.717, 7.945, 18.499], [3.055, 3.85, 18.03], [4.523, 1.98, 13.755], [9.29, 9.387, 16.103], [6.629, 6.081, 17.228], [1.344, 2.887, 18.662], [2.738, 6.111, 14.218], [9.581, 4.671, 14.969], [6.613, 1.872, 20.467], [3.749, 0.187, 17.181], [3.015, 7.038, 20.359], [6.258, 7.374, 13.494], [2.735, 0.143, 14.728], [3.081, 4.152, 20.192], [1.13, 8.02, 15.14], [1.575, 9.402, 14.045], [3.139, 2.919, 16.38], [4.013, 0.487, 18.93], [5.363, 8.107, 15.765], [6.347, 1.139, 13.654], [10.254, 6.999, 20.443], [1.052, 5.435, 15.095], [2.318, 5.545, 12.425], [3.604, 7.895, 13.811], [8.621, 3.471, 18.487], [4.07, 5.114, 14.604], [10.224, 2.184, 17.807], [8.723, 6.158, 14.048], [4.895, 6.882, 17.096], [4.336, 5.108, 17.842], [8.184, 8.64, 18.501], [5.347, 9.917, 13.928], [10.362, 3.067, 16.249], [7.116, 2.776, 12.954], [4.018, 1.448, 15.481], [9.566, 9.766, 17.925], [8.103, 4.273, 15.892], [8.26, 4.489, 22.12], [8.223, 5.258, 17.785], [10.127, 9.523, 20.016], [4.793, 1.774, 22.318], [1.145, 6.741, 16.901]]}, "structure_after_r2SCAN": {"cell_angstrom": [10.5, 10.5, 31.0], "elements": "O O O O O O O O O O Si O O Si O Si O Si Si Si O O Si O Si Si O O O O O O O O O Si Si Si Si O O O O Si Si Si Si O O O O O O Si O Si Si Si O Si Si O O O Si O O O O O O O Hf O O Hf O O O Hf Hf O Hf O Hf Hf Hf Hf O Hf O O Hf O O O Hf Hf Hf O O O O O O O O O O O O Hf Hf O Hf Hf O O O Hf O O Hf O O O O O Hf O O O O O O Hf O O Hf O O O O Hf O Nb O O O O Nb Nb O O O O O O O Nb O Nb O Nb O O O O O O Nb O Nb O O O O O Nb Nb O O Nb O O Nb", "tags": "000000101001100110010111001110000001011111110011010100101011101010111111111211222211112211212122112222211112221211221211111121212122122122112222111111111111111111111111111111111111111111", "positions_angstrom": [[5.554, 1.892, 5.988], [6.562, 4.452, 5.48], [10.26, 9.547, 7.425], [0.335, 1.472, 8.544], [4.855, 10.169, 7.353], [3.696, 0.195, 5.012], [0.738, 8.025, 18.216], [0.95, 10.071, 5.099], [5.812, 9.536, 9.73], [6.982, 8.707, 7.454], [5.445, 3.518, 6.282], [6.824, 0.139, 11.999], [8.505, 4.624, 11.688], [2.313, 3.588, 5.916], [0.058, 5.784, 7.691], [3.375, 7.365, 9.392], [1.639, 5.259, 18.018], [0.138, 5.9, 6.077], [1.889, 1.726, 8.148], [9.013, 9.858, 14.689], [4.656, 7.613, 8.258], [1.83, 7.106, 8.883], [1.89, 9.595, 10.914], [8.048, 3.467, 9.004], [2.177, 0.62, 5.472], [10.296, 10.442, 8.754], [8.079, 7.172, 11.789], [4.627, 1.055, 11.202], [9.56, 3.341, 13.6], [8.821, 9.131, 5.395], [3.919, 3.954, 5.824], [5.776, 3.847, 7.872], [0.394, 7.495, 5.727], [2.238, 0.575, 7.08], [6.264, 9.827, 5.212], [5.984, 0.372, 10.637], [7.304, 8.705, 5.84], [3.226, 1.741, 10.859], [0.601, 6.031, 9.17], [10.491, 10.318, 14.149], [6.621, 1.564, 9.77], [6.949, 5.687, 9.962], [3.149, 8.78, 10.231], [2.651, 4.893, 10.995], [7.601, 5.665, 5.922], [6.919, 4.729, 8.676], [8.506, 3.162, 12.352], [7.958, 0.558, 14.564], [7.612, 5.646, 7.545], [3.681, 5.993, 10.272], [9.173, 5.46, 5.476], [2.174, 0.626, 11.461], [2.057, 3.175, 7.463], [10.387, 9.056, 5.883], [0.633, 9.665, 9.89], [5.102, 0.3, 5.868], [8.359, 5.946, 10.802], [5.566, 8.991, 8.218], [1.33, 4.846, 10.032], [5.14, 8.228, 14.252], [8.184, 1.964, 9.687], [7.103, 7.134, 5.385], [8.514, 8.601, 13.854], [1.957, 2.213, 5.05], [7.874, 7.213, 13.387], [1.336, 4.87, 5.566], [8.791, 0.51, 9.134], [9.718, 6.348, 9.988], [3.135, 3.333, 11.211], [1.487, 8.778, 12.258], [2.998, 1.614, 9.276], [8.916, 2.153, 11.146], [4.816, 3.055, 20.863], [2.96, 6.796, 16.413], [8.262, 6.94, 22.426], [1.194, 7.223, 24.602], [4.36, 2.364, 18.85], [8.261, 1.669, 22.435], [8.194, 5.857, 26.077], [9.944, 4.558, 25.706], [4.697, 1.974, 24.604], [4.697, 5.854, 26.074], [9.986, 5.565, 22.06], [5.418, 10.153, 19.865], [1.187, 2.981, 20.894], [8.354, 7.956, 20.484], [6.442, 9.807, 25.704], [6.447, 4.561, 25.704], [1.144, 1.645, 22.459], [6.365, 0.377, 21.967], [6.443, 8.334, 24.312], [9.668, 5.937, 16.925], [1.193, 1.972, 24.606], [1.318, 4.428, 22.327], [1.193, 8.663, 26.127], [8.192, 0.605, 26.081], [4.582, 8.204, 20.7], [9.832, 0.309, 21.859], [9.942, 9.808, 25.704], [2.945, 3.084, 24.32], [9.944, 3.084, 24.318], [8.191, 8.664, 26.124], [4.698, 3.414, 26.131], [1.127, 9.624, 22.111], [1.254, 6.981, 22.46], [4.624, 6.977, 22.445], [4.689, 4.493, 22.278], [4.691, 0.605, 26.076], [9.944, 8.334, 24.314], [2.944, 8.335, 24.314], [2.919, 1.514, 20.585], [8.194, 7.222, 24.599], [2.957, 5.607, 22.017], [10.04, 4.134, 20.658], [4.693, 7.223, 24.6], [2.945, 4.558, 25.706], [9.943, 1.688, 20.394], [1.195, 5.853, 26.075], [4.638, 9.651, 22.202], [6.462, 5.691, 21.981], [5.739, 1.12, 15.851], [6.385, 7.339, 20.694], [1.197, 8.191, 20.638], [8.611, 0.798, 18.123], [8.195, 3.415, 26.131], [7.997, 9.688, 21.691], [9.942, 5.805, 24.119], [8.225, 5.996, 19.488], [8.194, 1.972, 24.606], [6.386, 4.303, 20.432], [1.194, 3.412, 26.134], [2.937, 0.556, 24.12], [0.552, 0.464, 17.818], [2.944, 5.807, 24.12], [9.94, 0.556, 24.121], [2.848, 0.22, 22.107], [4.694, 8.662, 26.128], [6.441, 0.556, 24.12], [8.18, 3.114, 20.753], [2.87, 9.559, 20.156], [1.191, 0.604, 26.078], [6.446, 5.806, 24.117], [6.447, 3.085, 24.317], [2.943, 9.81, 25.705], [4.622, 7.888, 18.624], [2.989, 3.773, 18.15], [4.514, 1.864, 13.849], [9.265, 9.344, 16.205], [6.546, 6.009, 17.322], [1.264, 2.853, 18.802], [2.682, 6.006, 14.291], [9.542, 4.547, 15.073], [6.512, 1.836, 20.626], [3.664, 0.139, 17.335], [2.904, 6.999, 20.507], [6.265, 7.223, 13.639], [2.754, -0.007, 14.82], [2.989, 4.116, 20.331], [1.09, 7.912, 15.165], [1.567, 9.3, 14.091], [3.129, 2.829, 16.519], [3.924, 0.432, 19.077], [5.289, 8.061, 15.863], [6.313, 1.002, 13.663], [10.144, 6.951, 20.585], [1.004, 5.329, 15.188], [2.309, 5.486, 12.471], [3.587, 7.774, 13.885], [8.55, 3.421, 18.619], [4.006, 5.015, 14.706], [10.137, 2.112, 17.973], [8.714, 6.014, 14.123], [4.817, 6.839, 17.206], [4.244, 5.049, 17.932], [8.114, 8.573, 18.617], [5.361, 9.766, 13.895], [10.289, 2.957, 16.391], [7.094, 2.656, 12.996], [3.996, 1.344, 15.581], [9.5, 9.69, 18.037], [8.052, 4.18, 16.0], [8.146, 4.456, 22.257], [8.152, 5.202, 17.876], [10.024, 9.472, 20.157], [4.678, 1.725, 22.463], [1.076, 6.667, 16.988]]}, "run_times": ["melt and quench of 2 cells with the learned potential PET-MAD, 64 runs (186 atoms): 3,165 to 6,610 s each on 4 vCPUs (AMD EPYC, Intel Xeon).", "r²SCAN relaxation, 128 runs (186 atoms): 113 to 1,153 s each on 16 vCPUs (AMD EPYC, Intel Xeon).", "HSE06 single point, 4 runs (186 atoms): 591 to 1,228 s each on 16 vCPUs (AMD EPYC, Intel Xeon)."]}